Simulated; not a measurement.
{"series": "Guests put into the same voids of amorphous Ni₅₀Ta₅₀, in which only the guest changes", "guest": "V", "host": "amorphous Ni₅₀Ta₅₀", "what": "One extra V atom, put in turn into each cell's roomiest void and the roomiest that lies 4.5 Å or more from that, and the lowest way that was found out of the place in which it comes to rest. That can be the site of a host atom, which it has pushed away. These are single hops, often uphill or with neighbours moving too, and not a path across the film.", "method": "Plane-wave PAW DFT in our DFT code, in neutral cells at the host's own lattice, with a Gaussian smearing of 0.1 eV and no vibrational terms. r²SCAN relaxed the atoms to about 0.025 eV/Å, and ran climbing-image elastic bands to 0.06, at the one k-point (¼, ¼, ¼) and without the program's default test that a top has only one unstable direction. Its energies are single points with a search for lower electronic states, on a shifted 2×2×2 mesh, with a smooth cutoff centred on 510 eV, and are extrapolated to no smearing. PBEsol and RPBE have the same structures, scaled to the host's volume in that functional, with no relaxation or search of their own, so a very low barrier can come out negative. They start from r²SCAN's state, or for a foreign guest from V to Ni afresh, with a moment on it.", "search": "The learned potential PET-MAD-S 1.6 let the guest fall, up to six times, to any lower state that it found within 2 Å or behind a barrier under 0.3 eV. It then pulled it in up to 16 directions until it rested in a well 2 Å or more away, and relaxed up to six of those paths. r²SCAN ran up to four of the lowest. From r²SCAN's start, another learned potential then made bands to up to 32 points around the guest, and r²SCAN ran up to three of the lowest. Where r²SCAN met a lower start, both searches proposed again from there, for up to six rounds in all. r²SCAN's lowest band from the last start that moves the guest 1.8 Å or more is given, with any that ends in a well preferred.", "definitions": "The solution energy is the cell's with the guest, less the host's and that of an atom of the guest's element. Where the host relaxed to a lower state once the guest was taken out, that state is the reference (host_settled_by_eV). The barrier is the path's top over its start, and the top over the element is the sum of those two. Any settling of the glass along the path counts in its top and end. An element's reference is its crystal, relaxed in each functional: body-centred cubic V. A rate is (kT/h) exp(−barrier/kT), with that prefactor assumed, for a guest that is already at the start. It ignores the hop back, and so is no rate of diffusion. Neighbours lie within 0.45 Å of the sum of the two covalent radii. Charges and volumes are Bader's, and are null where the program warned of unstable basins at or beside the guest, and for Be, whose charges proved erratic. Moments are Hirshfeld's, and in a host that is otherwise no magnet a small one on the cell alone may be an artefact. atoms_near lists those within 3.6 Å of the guest, by their x, y and z from it in Å. band is at the one k-point, and gives each image's distance of the guest from its start in Å, and its energy in eV. Of the other bands, an unfinished one was usually stopped as too high, so its top is no saddle, and one to no well ends under 0.05 eV below its top. band's_warnings are the program's own codes. estimated_change_at_a_relaxed_volume_eV comes from the pressures and the bulk modulus, and isn't included in any value.", "lab_check": "This missed its check. In 16 scored cases in glasses of metals alone, the main method's mean barrier was on average 48% from the measured activation energy of diffusion (Hahn et al., 1987; Dörner and Mehrer, 1991; Sharma et al., 1994; Faupel et al., 2003; Rigoni et al., 2024), and too low in all, where our mark was 20%. So these single hops' barriers and rates shouldn't be taken for those of long-range diffusion. Changes between guests in one glass were off by a mean of 0.18 eV, or 65% of their measured size, and 8 of the 8 over 0.3 eV had the right sign. Ag's mean barrier in CuZr was 32% over a doubtful measurement that we had set aside beforehand. No solution energy was checked.", "known_errors": "Sites differ, so in nitrides and carbides a case's mean solution energy has a standard error of about 0.24 eV (34% of its typical size), and its mean barrier one of 0.23 eV (18%). In other hosts those are 0.16 eV (26%) and 0.18 eV (16%). A missed path leaves a barrier too high, and a missed site leaves a solution energy too high and usually its barrier too low. A settling of the glass that no run exposed counts as binding, and leaves a solution energy too low. The later rounds of the search lowered the first round's top by over 0.1 eV in 161 of 791 voids. In 5% of hops the motion across the top is chiefly the host's, so the barrier of the guest's own step may differ. In 15 cases, a search twice as hard from another seed moved 90 solution energies by a mean of 0.24 eV (31% of their mean size): 22 down and 14 up by over 0.1 eV, and at worst by 2.0. It moved 88 barriers by a mean of 0.29 eV (22% of their mean size): 22 down and 24 up by over 0.1 eV, and at worst by 2.5. It moved those 15 cases' mean barriers by a mean of 0.16 eV (12% of their mean size). Going from the one k-point to the mesh moved 1309 barriers of voids and vacancies by a mean of 0.05 eV (5% of their mean size), and a 3×3×3 mesh then moved 16 voids' barriers by a mean of 0.02 eV (1% of their mean size). VASP's r²SCAN, on the same structures, differed from 23 barriers by a mean of 0.005 eV (0.5% of their mean size). The test of a top's order left 13 voids' barriers unchanged, 12 of them in metallic glasses. Three more, in trial cells of nitrides, gave no comparison, as the repeat found a lower start. No larger cell was tried.", "the_host": {"cells": "3 periodic cells with no surface, chosen from four or five for a low energy and no strong Bragg peak, though so small a cell can be partly ordered or demixed. Learned potentials quenched them from the melt (NEP89, under 1 GPa, at about 2 and 8 K/ps). The learned PET-MAD-S 1.6 annealed each briefly and kept whichever of 450 or more local disturbances, swaps of unlike atoms among them, lowered it, and r²SCAN relaxed it to about zero stress. Such a glass can still settle further, and a deposited film can be more porous, less pure or crystalline.", "atoms_in_a_cell": {"Ni": 50, "Ta": 50}, "in_r²SCAN_without_spin": {"density_g_cm3": 13.91, "one_cell's_rough_bulk_modulus_GPa": 230, "states_at_the_Fermi_level_per_eV_and_atom": 0.83, "mean_Bader_charges_e": {"Ni": -0.81, "Ta": 0.81}}}, "over_the_voids": {"solution_energy_eV": {"count": 6, "mean": {"PBEsol": 0.66}, "r²SCAN's_range": [0.37, 0.87], "r²SCAN's_standard_error": 0.08, "methods'_agreement_beyond_0.05_eV": {"on_each_member's_sign": {"agree": 6, "disagree": 0}, "on_each_pair's_order": {"agree": 10, "disagree": 1, "too_close_to_tell": 4}}}, "barrier_eV": {"count": 6, "mean": {"r²SCAN": 1.26, "PBEsol": 1.22, "RPBE": 1.13}, "r²SCAN's_range": [0.79, 1.73], "r²SCAN's_standard_error": 0.15, "methods'_agreement_beyond_0.05_eV": {"on_each_member's_sign": {"agree": 6, "disagree": 0}, "on_each_pair's_order": {"agree": 15, "disagree": 0}}}, "top_over_the_element_eV": {"count": 6, "mean": {"PBEsol": 1.88, "RPBE": 1.78}, "r²SCAN's_range": [1.32, 2.59], "r²SCAN's_standard_error": 0.19, "methods'_agreement_beyond_0.05_eV": {"on_each_member's_sign": {"agree": 6, "disagree": 0}, "on_each_pair's_order": {"agree": 13, "disagree": 0, "too_close_to_tell": 2}}}}, "voids": [{"cell": 1, "took_the_site_of_a_host_atom": "Ni", "barrier_eV": {"PBEsol": 1.54, "RPBE": 1.45}, "end_over_start_eV": {"PBEsol": 0.98, "RPBE": 0.81}, "log10_of_the_hop's_rate_per_s": {"100 °C": {"r²SCAN": -8.4, "PBEsol": -7.9, "RPBE": -6.7, "spread": 1.7}, "400 °C": {"r²SCAN": 1.3, "PBEsol": 1.6, "RPBE": 2.3, "spread": 1.0}}, "in_r²SCAN": {"start's_distance_from_the_void_Å": 1.9, "at_the_start": {"neighbours": {"Ni": {"count": 4, "shortest_Å": 2.52, "mean_Å": 2.69}, "Ta": {"count": 9, "shortest_Å": 2.59, "mean_Å": 2.89}}, "charge_e": 0.52, "volume_Å³": 11.8, "moment_μB": 1.0, "cell's_moment_μB": 1.2, "moment's_size_in_each_method_μB": {"r²SCAN": 1.0, "PBEsol": 0.0, "RPBE": 0.0}, "atoms_near": "Ni 0.61 -2.44 -0.12; Ta 0.87 2.15 1.15; Ta 1.62 -0.94 1.81; Ni -1.27 2.40 -0.05; Ta -2.32 0.58 -1.32; Ta -1.33 -1.94 1.40; Ni 2.32 -0.99 -1.10; Ta 0.37 -0.78 -2.64; Ni -1.43 -2.01 -1.30; Ta 0.54 2.12 -1.96; Ta -2.38 0.71 1.61; Ta -0.09 0.33 3.31; Ta 3.20 1.08 0.12"}, "host_atoms_displaced_over_1_Å_at_the_start": {"Ni": 2, "Ta": 1}, "rise_in_the_cell's_pressure_on_insertion_GPa": 2.01, "estimated_change_at_a_relaxed_volume_eV": {"solution_energy": -0.08, "barrier": -0.04}, "at_the_top": {"neighbours": {"Ni": {"count": 5, "shortest_Å": 2.18, "mean_Å": 2.55}, "Ta": {"count": 6, "shortest_Å": 2.53, "mean_Å": 2.85}}, "charge_e": 0.56, "volume_Å³": 11.2, "moment_μB": 0.8, "cell's_moment_μB": 1.1, "moment's_size_in_each_method_μB": {"r²SCAN": 0.7, "PBEsol": 0.0, "RPBE": 0.0}, "atoms_near": "Ni -1.75 -0.43 -1.23; Ni 0.53 2.19 -0.40; Ni 2.08 0.44 -1.17; Ta 1.27 0.75 2.06; Ta -1.77 -0.29 1.88; Ni 0.50 -1.92 1.77; Ta 0.55 -1.94 -1.74; Ta 0.10 1.03 -2.69; Ta 2.67 -1.14 0.71; Ni -0.82 -3.07 0.17; Ta -2.37 2.18 -1.20; Ni -3.54 0.17 0.12"}, "moving_most_across_the_top": "the guest", "at_the_end": {"neighbours": {"Ni": {"count": 3, "shortest_Å": 2.22, "mean_Å": 2.3}, "Ta": {"count": 9, "shortest_Å": 2.63, "mean_Å": 2.86}}, "charge_e": null, "moment_μB": 0.0}, "jump_Å": 3.99, "neighbours_left_behind": 11, "other_atoms_that_moved_over_1_Å": ["Ni 2.5", "Ni 1.9", "Ta 1.5", "Ni 1.1"], "band": [[0.0, 0.0], [0.3, 0.84], [0.3, 0.65], [0.4, 0.34], [0.5, 0.48], [0.6, 1.06], [1.6, 1.68], [2.5, 0.38], [2.7, 0.49], [3.5, 1.61], [4.0, 1.06]], "band's_warnings": ["neb_end_point"], "other_bands'_tops_eV": ["1.68", "1.95", "1.95", "2.27 (unfinished)", "2.41 (unfinished)"], "moved_with_spin": true, "rise_in_the_cell's_pressure_from_start_to_top_GPa": 0.49}}, {"cell": 1, "took_the_site_of_a_host_atom": "Ni", "solution_energy_eV": {"r²SCAN": 0.84, "PBEsol": 0.82, "RPBE": 0.87}, "barrier_eV": {"r²SCAN": 0.79, "PBEsol": 0.71, "RPBE": 0.69}, "top_over_the_element_eV": {"r²SCAN": 1.63, "PBEsol": 1.53, "RPBE": 1.56}, "end_over_start_eV": {"r²SCAN": 0.62, "PBEsol": 0.53, "RPBE": 0.52}, "log10_of_the_hop's_rate_per_s": {"100 °C": {"r²SCAN": 2.2, "PBEsol": 3.3, "RPBE": 3.6, "spread": 1.4}, "400 °C": {"r²SCAN": 7.2, "PBEsol": 7.8, "RPBE": 8.0, "spread": 0.8}}, "in_r²SCAN": {"start's_distance_from_the_void_Å": 1.1, "at_the_start": {"neighbours": {"Ni": {"count": 6, "shortest_Å": 2.34, "mean_Å": 2.75}, "Ta": {"count": 8, "shortest_Å": 2.51, "mean_Å": 2.95}}, "charge_e": 0.48, "volume_Å³": 11.4, "moment_μB": 0.0}, "host_atoms_displaced_over_1_Å_at_the_start": {"Ni": 2}, "rise_in_the_cell's_pressure_on_insertion_GPa": 1.9, "estimated_change_at_a_relaxed_volume_eV": {"solution_energy": -0.07, "barrier": -0.02}, "at_the_top": {"neighbours": {"Ni": {"count": 4, "shortest_Å": 2.35, "mean_Å": 2.56}, "Ta": {"count": 8, "shortest_Å": 2.39, "mean_Å": 2.92}}, "charge_e": 0.38, "volume_Å³": 11.5, "moment_μB": 0.7, "cell's_moment_μB": 1.0, "moment's_size_in_each_method_μB": {"r²SCAN": 0.7, "PBEsol": 0.0, "RPBE": 0.0}}, "moving_most_across_the_top": "the guest", "at_the_end": {"neighbours": {"Ni": {"count": 5, "shortest_Å": 2.49, "mean_Å": 2.76}, "Ta": {"count": 7, "shortest_Å": 2.4, "mean_Å": 2.8}}, "charge_e": 0.34, "volume_Å³": 11.9, "moment_μB": 0.0}, "jump_Å": 2.32, "neighbours_left_behind": 6, "other_atoms_that_moved_over_1_Å": ["Ni 1.4", "Ta 1.0", "Ni 1.0"], "band": [[0.0, 0.0], [0.1, 0.2], [0.3, 0.37], [1.1, 0.57], [1.4, 0.46], [1.8, 0.76], [2.3, 0.63]], "other_bands'_tops_eV": ["1.73", "1.85", "1.72 (unfinished)", "1.73 (unfinished)", "2.07 (unfinished)"], "moved_with_spin": true, "rise_in_the_cell's_pressure_from_start_to_top_GPa": 0.22}}, {"cell": 2, "took_the_site_of_a_host_atom": "Ta", "solution_energy_eV": {"r²SCAN": 0.37, "PBEsol": 0.38, "RPBE": 0.44}, "barrier_eV": {"r²SCAN": 0.94, "PBEsol": 0.89, "RPBE": 0.79}, "top_over_the_element_eV": {"r²SCAN": 1.32, "PBEsol": 1.27, "RPBE": 1.23}, "end_over_start_eV": {"r²SCAN": 0.27, "PBEsol": 0.24, "RPBE": 0.13}, "log10_of_the_hop's_rate_per_s": {"100 °C": {"r²SCAN": 0.1, "PBEsol": 0.9, "RPBE": 2.2, "spread": 2.1}, "400 °C": {"r²SCAN": 6.1, "PBEsol": 6.5, "RPBE": 7.2, "spread": 1.1}}, "in_r²SCAN": {"start's_distance_from_the_void_Å": 1.7, "at_the_start": {"neighbours": {"Ni": {"count": 5, "shortest_Å": 2.67, "mean_Å": 2.84}, "Ta": {"count": 8, "shortest_Å": 2.54, "mean_Å": 2.87}}, "charge_e": 0.49, "volume_Å³": 12.3, "moment_μB": 1.0, "cell's_moment_μB": 1.1, "moment's_size_in_each_method_μB": {"r²SCAN": 1.0, "PBEsol": 0.0, "RPBE": 0.0}}, "host_atoms_displaced_over_1_Å_at_the_start": {"Ni": 2, "Ta": 2}, "rise_in_the_cell's_pressure_on_insertion_GPa": 2.17, "estimated_change_at_a_relaxed_volume_eV": {"solution_energy": -0.09, "barrier": -0.02}, "at_the_top": {"neighbours": {"Ni": {"count": 4, "shortest_Å": 2.51, "mean_Å": 2.67}, "Ta": {"count": 7, "shortest_Å": 2.41, "mean_Å": 2.66}}, "charge_e": 0.17, "volume_Å³": 12.0, "moment_μB": 0.0, "atoms_near": "Ta -1.59 0.19 1.80; Ta 2.45 -0.28 0.17; Ni 1.50 1.96 -0.47; Ta 0.70 -0.19 -2.41; Ni -0.49 1.87 -1.78; Ni -0.95 2.42 0.50; Ta -1.39 -2.32 0.24; Ta -2.59 0.04 -1.00; Ta 1.13 1.50 2.18; Ta 0.74 -1.40 2.41; Ni 1.20 -2.63 0.26"}, "moving_most_across_the_top": "Ta, 2.5 Å from the guest", "at_the_end": {"neighbours": {"Ni": {"count": 4, "shortest_Å": 2.34, "mean_Å": 2.51}, "Ta": {"count": 7, "shortest_Å": 2.37, "mean_Å": 2.74}}, "charge_e": 0.33, "volume_Å³": 11.1, "moment_μB": 0.0}, "jump_Å": 2.23, "neighbours_left_behind": 6, "other_atoms_that_moved_over_1_Å": ["Ni 2.0", "Ta 1.8", "Ta 1.3", "Ni 1.2"], "band": [[0.0, 0.0], [0.4, 0.3], [0.8, 0.42], [1.0, 0.3], [1.1, 0.46], [1.1, 0.64], [1.2, 0.77], [1.6, 0.92], [1.8, 0.56], [1.9, 0.35], [2.2, 0.33]], "other_bands'_tops_eV": ["0.92", "2.46 (unfinished)", "2.80 (unfinished)", "3.48 (unfinished)"], "moved_with_spin": true, "rise_in_the_cell's_pressure_from_start_to_top_GPa": 0.25}}, {"cell": 2, "took_the_site_of_a_host_atom": "Ni", "solution_energy_eV": {"r²SCAN": 0.49, "PBEsol": 0.6, "RPBE": 0.62}, "end_over_start_eV": {"PBEsol": -0.47, "RPBE": -0.45}, "log10_of_the_hop's_rate_per_s": {"100 °C": {"r²SCAN": -6.2, "PBEsol": -6.0, "RPBE": -4.4, "spread": 1.8}, "400 °C": {"r²SCAN": 2.6, "PBEsol": 2.7, "RPBE": 3.5, "spread": 0.9}}, "in_r²SCAN": {"start's_distance_from_the_void_Å": 1.5, "at_the_start": {"neighbours": {"Ni": {"count": 4, "shortest_Å": 2.34, "mean_Å": 2.65}, "Ta": {"count": 8, "shortest_Å": 2.61, "mean_Å": 2.87}}, "charge_e": 0.48, "volume_Å³": 12.0, "moment_μB": 1.1, "cell's_moment_μB": 1.8, "moment's_size_in_each_method_μB": {"r²SCAN": 1.1, "PBEsol": 0.0, "RPBE": 0.4}}, "host_atoms_displaced_over_1_Å_at_the_start": {"Ni": 1, "Ta": 1}, "rise_in_the_cell's_pressure_on_insertion_GPa": 2.17, "estimated_change_at_a_relaxed_volume_eV": {"solution_energy": -0.09, "barrier": -0.04}, "at_the_top": {"neighbours": {"Ni": {"count": 4, "shortest_Å": 2.39, "mean_Å": 2.66}, "Ta": {"count": 8, "shortest_Å": 2.67, "mean_Å": 2.95}}, "charge_e": 0.61, "volume_Å³": 12.3, "moment_μB": 1.2, "cell's_moment_μB": 1.2, "moment's_size_in_each_method_μB": {"r²SCAN": 1.2, "PBEsol": 0.0, "RPBE": 0.5}}, "moving_most_across_the_top": "Ni, 2.4 Å from the guest", "at_the_end": {"neighbours": {"Ni": {"count": 5, "shortest_Å": 2.17, "mean_Å": 2.34}, "Ta": {"count": 7, "shortest_Å": 2.53, "mean_Å": 3.02}}, "charge_e": 0.6, "volume_Å³": 10.5, "moment_μB": 0.0}, "jump_Å": 2.17, "neighbours_left_behind": 5, "other_atoms_that_moved_over_1_Å": ["Ni 2.6", "Ni 2.3"], "band": [[0.0, 0.0], [0.4, 1.32], [1.4, 0.56], [1.9, -0.18], [1.9, -0.04], [1.9, 0.41], [1.9, 0.34], [1.9, -0.04], [0.8, 0.53], [1.7, 0.76], [2.2, -0.43]], "other_bands'_tops_eV": ["1.62", "1.70", "1.71 (unfinished)", "2.01 (unfinished)", "2.24 (unfinished)"], "moved_with_spin": true, "rise_in_the_cell's_pressure_from_start_to_top_GPa": 0.48}}, {"cell": 3, "took_the_site_of_a_host_atom": "Ni", "barrier_eV": {"PBEsol": 1.1, "RPBE": 1.05}, "end_over_start_eV": {"PBEsol": 0.17, "RPBE": 0.13}, "log10_of_the_hop's_rate_per_s": {"100 °C": {"r²SCAN": -1.8, "PBEsol": -2.0, "RPBE": -1.2, "spread": 0.8}, "400 °C": {"r²SCAN": 5.0, "PBEsol": 4.9, "RPBE": 5.3, "spread": 0.4}}, "in_r²SCAN": {"start's_distance_from_the_void_Å": 2.6, "at_the_start": {"neighbours": {"Ni": {"count": 6, "shortest_Å": 2.26, "mean_Å": 2.59}, "Ta": {"count": 6, "shortest_Å": 2.61, "mean_Å": 2.79}}, "charge_e": 0.54, "volume_Å³": 11.0, "moment_μB": 0.9, "cell's_moment_μB": 1.5, "moment's_size_in_each_method_μB": {"r²SCAN": 0.9, "PBEsol": 0.0, "RPBE": 0.0}}, "host_atoms_displaced_over_1_Å_at_the_start": {"Ni": 1}, "rise_in_the_cell's_pressure_on_insertion_GPa": 2.3, "estimated_change_at_a_relaxed_volume_eV": {"solution_energy": -0.1, "barrier": -0.03}, "at_the_top": {"neighbours": {"Ni": {"count": 5, "shortest_Å": 2.29, "mean_Å": 2.74}, "Ta": {"count": 9, "shortest_Å": 2.47, "mean_Å": 2.99}}, "charge_e": 0.55, "volume_Å³": 11.6, "moment_μB": 0.0, "atoms_near": "Ni 1.65 -1.51 -0.51; Ni -1.52 -0.82 1.73; Ta 0.71 1.84 1.48; Ta -1.07 -2.17 -0.87; Ta -1.21 2.11 -0.85; Ni 0.38 -2.42 1.26; Ni -2.04 -0.27 -2.16; Ta 0.10 0.19 -3.07; Ta 2.59 -0.62 1.60; Ta 1.83 2.40 -1.05; Ni 2.27 0.07 -2.27; Ta 0.38 -0.48 3.20; Ta -3.32 -0.37 0.04; Ta -2.14 1.48 2.10; Ni 3.51 0.48 -0.45"}, "moving_most_across_the_top": "Ni, 2.4 Å from the guest", "at_the_end": {"neighbours": {"Ni": {"count": 3, "shortest_Å": 2.29, "mean_Å": 2.53}, "Ta": {"count": 9, "shortest_Å": 2.5, "mean_Å": 2.88}}, "charge_e": 0.29, "volume_Å³": 11.6, "moment_μB": 0.0}, "jump_Å": 2.11, "neighbours_left_behind": 5, "other_atoms_that_moved_over_1_Å": ["Ni 2.4", "Ni 1.5", "Ni 1.1"], "band": [[0.0, 0.0], [0.1, 0.23], [0.3, 0.41], [0.9, 0.83], [1.3, 1.01], [1.6, 0.96], [1.7, 0.76], [1.8, 0.67], [1.9, 0.56], [2.0, 0.41], [2.1, 0.31]], "other_bands'_tops_eV": ["1.36 (unfinished)", "1.38 (unfinished)", "2.05 (unfinished)", "2.18 (unfinished)", "2.28 (unfinished)"], "moved_with_spin": true, "rise_in_the_cell's_pressure_from_start_to_top_GPa": 0.27}}, {"cell": 3, "took_the_site_of_a_host_atom": "Ni", "solution_energy_eV": {"r²SCAN": 0.87, "PBEsol": 0.82}, "barrier_eV": {"r²SCAN": 1.73, "PBEsol": 1.66, "RPBE": 1.51}, "top_over_the_element_eV": {"r²SCAN": 2.59, "PBEsol": 2.48, "RPBE": 2.16}, "end_over_start_eV": {"r²SCAN": 1.19, "PBEsol": 1.22, "RPBE": 1.07}, "log10_of_the_hop's_rate_per_s": {"100 °C": {"r²SCAN": -10.5, "PBEsol": -9.5, "RPBE": -7.5, "spread": 3.0}, "400 °C": {"r²SCAN": 0.2, "PBEsol": 0.7, "RPBE": 1.8, "spread": 1.6}}, "in_r²SCAN": {"start's_distance_from_the_void_Å": 4.9, "at_the_start": {"neighbours": {"Ni": {"count": 6, "shortest_Å": 2.4, "mean_Å": 2.61}, "Ta": {"count": 7, "shortest_Å": 2.46, "mean_Å": 2.95}}, "charge_e": 0.58, "volume_Å³": 11.2, "moment_μB": 0.0}, "host_atoms_displaced_over_1_Å_at_the_start": {"Ni": 3, "Ta": 2}, "rise_in_the_cell's_pressure_on_insertion_GPa": 2.41, "estimated_change_at_a_relaxed_volume_eV": {"solution_energy": -0.12, "barrier": -0.03}, "at_the_top": {"neighbours": {"Ni": {"count": 5, "shortest_Å": 2.46, "mean_Å": 2.63}, "Ta": {"count": 7, "shortest_Å": 2.54, "mean_Å": 2.83}}, "charge_e": 0.44, "volume_Å³": 11.6, "moment_μB": 0.0}, "moving_most_across_the_top": "Ni, 2.5 Å from the guest", "at_the_end": {"neighbours": {"Ni": {"count": 5, "shortest_Å": 2.33, "mean_Å": 2.64}, "Ta": {"count": 7, "shortest_Å": 2.54, "mean_Å": 2.76}}, "charge_e": 0.43, "volume_Å³": 11.4, "moment_μB": 0.6, "cell's_moment_μB": 1.0, "moment's_size_in_each_method_μB": {"r²SCAN": 0.6, "PBEsol": 0.0, "RPBE": 0.0}}, "jump_Å": 2.46, "neighbours_left_behind": 5, "other_atoms_that_moved_over_1_Å": ["Ni 2.5", "Ni 1.1", "Ta 1.1"], "band": [[0.0, 0.0], [0.1, 0.12], [0.4, 0.43], [0.7, 0.83], [1.0, 1.27], [1.4, 1.63], [1.7, 1.74], [1.9, 1.61], [2.1, 1.5], [2.4, 1.33], [2.5, 1.25]], "other_bands'_tops_eV": ["2.19", "1.99 (unfinished)", "2.28 (unfinished)", "2.31 (unfinished)", "2.42 (unfinished)"], "moved_with_spin": false, "rise_in_the_cell's_pressure_from_start_to_top_GPa": 0.28}}], "run_times": ["a search for paths on the learned potential PET-MAD-S 1.6 (101 atoms): 4,706 s on 16 vCPUs (Intel Xeon).", "r²SCAN relaxations and elastic bands in our DFT code, for a guest in a void, 12 runs (101 atoms): 90 to 660 s each on one H100.", "searches for saddles and their ends with a learned potential, and not DFT, 6 runs (101 atoms): 68 to 113 s each on one shared H100.", "searches for lower electronic states, and single points in r²SCAN, PBEsol and RPBE, in our DFT code, 7 runs (100 to 101 atoms): 60 to 223 s each on one H100.", "r²SCAN relaxation of an element's crystal in our DFT code (1 atoms): 10 s on 8 vCPUs (AMD EPYC).", "PBEsol relaxation of an element's crystal in our DFT code (1 atoms): 8 s on 8 vCPUs (AMD EPYC).", "RPBE relaxation of an element's crystal in our DFT code (1 atoms): 8 s on 8 vCPUs (AMD EPYC).", "searches for lower electronic states, and single points in r²SCAN, PBEsol and RPBE, in our DFT code, 2 runs (100 atoms): 58 to 72 s each on one H200."]}